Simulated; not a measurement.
{"formula": "DyOF", "space_group": "R-3m", "property": "point defect", "of": {"defect": "O vacancy"}, "method": {"name": "HSE06 supercell at one k-point, with the atoms held where r²SCAN left them after a search in PBEsol, and corrected for its size", "program": "VASP 6.6.1, with our DFT code for the band gap and the permittivities, and pydefect 0.10.1 for the correction", "known_error": "Seven anion vacancies' levels were 0.5 eV from measured ones on average."}, "notes": ["Charges from +2 to −4 were calculated, in a supercell of 66 atoms whose images lie 10.0 Å apart. There, at one mean-value k-point, away from Γ, VASP relaxed 15 defect structures with PBEsol, and then, with r²SCAN, the best at each charge that the defect held. A relaxation stops, often at its first step in the second functional, once it is predicted to gain under 4 meV more in the first or 8 meV in the second, and that gain is counted. One that runs out of steps may have up to 50 meV left. The size correction (after Kumagai and Oba) uses a static permittivity of 11.8 to 12.5 by axis.", "The remaining notes are on the crystal's structure and ground state.", "Dy is calculated as trivalent, with its 4f electrons held in the core, so their moment and levels are left out. Its PAW file is pslibrary's, regenerated with an added f projector that was set by agreement with VASP.", "The gap in r²SCAN is usually too narrow, but the 4f levels that are left out, above all Pr's and Tb's, can really lie inside a wide gap, and make the real one narrower still."], "caution": "Some of these results are doubtful; see the notes after them.", "structure": {"cell": {"a": 3.789, "c": 18.845}, "sites": [["Dy", "6c", 0, 0, 0.2417], ["O", "6c", 0, 0, 0.1213], ["F", "6c", 0, 0, 0.3696]], "relaxed_in": "r²SCAN", "starting_structure": "a calculated one from the Materials Project"}, "values": {"host_band_gap_eV": 6.66, "stable_charges": [2, 1, 0, -1, -2], "further_charges_may_be_stable": true, "transition_levels": [{"charges": "+2/+1", "above_valence_band_eV": 4.37, "below_conduction_band_eV": 2.29}, {"charges": "+1/0", "above_valence_band_eV": 4.74, "below_conduction_band_eV": 1.93}, {"charges": "0/-1", "above_valence_band_eV": 5.98, "below_conduction_band_eV": 0.68}, {"charges": "-1/-2", "above_valence_band_eV": 6.17, "below_conduction_band_eV": 0.49}]}, "ground_state": {"method": "r²SCAN", "program": "our DFT code", "energy_above_hull_meV_per_atom": 0, "magnetic_order_without_4f_moments": "none"}, "notes_on_the_results": {"notes": ["VASP then ran HSE06 on seven of the defect's structures and on the perfect cell, with the atoms held. Those are the states that were stable in r²SCAN or might become so, and the hybrid hasn't tested any other charge. The valence-band top is the perfect cell's highest level, moved by r²SCAN's step from its k-point to the true top, and the gap of 6.7 eV is HSE06's by our DFT code. The 4f electrons of Dy are held in the core, so any band edge, level or trapping that they would bring is left out.", "The study in r²SCAN has these doubts. A charge more negative than −2 would be unusual for this defect, and isn't counted. With the Fermi level at the valence-band top, F on O's site and a distant vacancy of F together cost 0.9 eV less, so there this vacancy may turn into such a pair. Whether a charge more negative than −2 is stable isn't known, since that turns on an energy that this method can't give. The hybrid ran only on its structures, so a level beside a charge of −3 isn't settled here either.", "As the Fermi level rises through the gap, the defect's charge seems to go from +2 to +1, then 0, then −1, then −2, then −3. (+2/+1) lies 4.37 eV above the valence-band top and 2.29 eV below the conduction-band bottom. (+1/0) lies 4.74 eV above the valence-band top and 1.93 eV below the conduction-band bottom. (0/−1) lies 5.98 eV above the valence-band top and 0.68 eV below the conduction-band bottom. (−1/−2) lies 6.17 eV above the valence-band top and 0.49 eV below the conduction-band bottom. (−2/−3) isn't settled, and came out 6.48 eV above the valence-band top and 0.19 eV below the conduction-band bottom.", "Counting from the valence-band top, the study from r²SCAN's energies, in the same gap, has (+2/+1) at 4.22 eV; (+1/0) at 4.72 eV; (0/−1) at 5.92 eV; (−1/−2) at 6.16 eV; (−2/−3) at 6.38 eV. Not all of that study's levels are settled.", "At a charge of +2, its 4 nearest Dy (at first 2.26 Å away) move about 0.25 Å outwards, and its 3 nearest F (at first 2.71 Å away) move about 0.45 Å inwards. At a charge of +1, with one unpaired electron and 80% of the atoms' spin on four Dy, its 4 nearest Dy (at first 2.26 Å away) move about 0.1 Å outwards, and its 3 nearest F (at first 2.71 Å away) move about 0.15 Å inwards. At a charge of 0, its 4 nearest Dy (at first 2.26 Å away) move by under 0.05 Å on average, and its 3 nearest F (at first 2.71 Å away) move about 0.05 Å inwards. At a charge of −1, with one unpaired electron and 53% of the atoms' spin on three Dy, its 4 nearest Dy (at first 2.26 Å away) move about 0.05 Å inwards, and its 3 nearest F (at first 2.71 Å away) move by under 0.05 Å on average. At a charge of −2, its 4 nearest Dy (at first 2.26 Å away) move about 0.05 Å inwards, and its 3 nearest F (at first 2.71 Å away) move by under 0.05 Å on average.", "That near the conduction-band bottom, and at so high a charge, (−2/−3) may not lie in the gap at all, given the error of the correction for the cell's size. At a charge of −3 the defect has more electrons than its kind usually holds. The extra electrons may be trapped on the host's atoms beside it, and no run shows whether they would be lower if trapped far away.", "The charge −1 is stable by only 0.09 eV, which is within this method's error, so it may not be stable at all. In the study in r²SCAN, the last electron at a charge of −1 and −2 is bound hardly more deeply, if at all, than one that traps itself in the perfect crystal, which gains perhaps 0.67 eV with its self-interaction avoided. So it may belong or pass to the host, and those charges may not be stable. HSE06 often makes so wide a gap too narrow, by a few tenths of an eV or, in the widest, by over 2 eV, so levels may lie further from one edge or both than is given, and one just inside the true gap may be missed."]}, "run_times": {"this_property": ["Our DFT code, r²SCAN single point (6 atoms, 108 k-points): 5 s on 4 vCPUs (Intel Xeon).", "Our DFT code, HSE06 single point with band energies (6 atoms, 64 k-points, bands at 2 k-points): 18 s on 16 vCPUs (AMD EPYC).", "Our DFT code, r²SCAN single point with band energies (6 atoms, 256 k-points, bands at 4 k-points): 9 s on 4 vCPUs (AMD EPYC).", "Our DFT code, r²SCAN DFPT Γ-point phonons, permittivity and Born charges with their ground state (6 atoms, 108 k-points): 36 s on 4 vCPUs (AMD EPYC 9R45).", "pydefect, finite-size charge corrections, 25 runs: 2 to 3 s each on 4 vCPUs, summing to 51 s.", "Its runs, timed or not, include those on the perfect crystal, and the semilocal search for the defect's structures."]}}